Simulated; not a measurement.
{"material": "amorphous Ti₃₅Te₆₅ oxide", "nominal_atomic_percent": {"O": 66.67, "Te": 21.67, "Ti": 11.67}, "how_its_cells_were_made": "The learned potential PET-MAD-S 1.6 cooled 6 melts of about 102 atoms (starting temperature 3000 to 3800 K) at 65 to 84 K/ps, with its pressure corrected to DFT's, to 45% of their starting temperature, and then to 300 K in a few ps. VASP, in r²SCAN+rVV10 without spin, then relaxed each glass's atoms and volume at 0 K. Springs kept the hot anions from pairing. So fast a quench leaves more disorder than a real glass has, and the composition may really crystallise or unmix.", "cells": 6, "density": {"method": "The volume that VASP's r²SCAN+rVV10 gave after the learned potential's quench.", "known_error": "It was 4% from the measured density (root mean square) in 45 oxide glasses and dense films.", "g_per_cm3": 5.0}, "thermal_conductivity": {"method": "Calculated by the harmonic theory of Allen and Feldman, in r²SCAN+rVV10 without spin, by our plane-wave PAW DFT code. That relaxed each cell's atoms again at its volume, to 0.003 eV/Å, and found its force constants by perturbation theory, at 500 eV and Γ. They were interpolated to 4×4×4 wavevectors, with the long-ranged forces of the Born charges. A mode's diffusivity sums its couplings to the others by the heat flux, and we gave that sum's delta function a Gaussian's standard deviation of 0.99 to 1 meV, which is four spacings of the lower half of the modes. The modes have Bose–Einstein statistics, and the structure is frozen at every temperature. Anharmonicity, the long free paths of sound waves, any electrons' heat and a film's interfaces are left out.", "known_error": "It usually reads low, and it failed its check on films. For about 55 bulk oxide glasses at room temperature, it gave a median 0.8 of the measured value, and 0.65 to 1.1 for eight in ten. About a quarter of those were measured as diffusivities, which we multiplied by our own heat capacities. For 19 oxide and nitride films the median was 0.8 too, but that range was 0.5 to 1.6, and it predicted the changes between one laboratory's films no better than assuming none. In–Zn and In–Ga–Zn oxides read 0.45 to 0.75, and no oxide of Hf or Zr could be checked. Other temperatures are nearly unchecked, and the cold values can be much lower still, as Si₃N₄'s was at 100 K.", "numerical_tests": "In tests on three to fourteen oxide cells each, other k-points, a higher cutoff or HSE06 moved the value at 300 K by under 2%. Twice the atoms moved Al₂O₃'s by 2%, and SiO₂'s by −1 ± 8%. VASP's force constants, with our own sum, agreed within 3% in two cells.", "cautions": ["Some of these results are doubtful; see the notes after them."], "at_300_k_w_per_m_k": 0.647, "its_standard_error_over_the_cells": 0.02, "by_cell_at_300_k_w_per_m_k": {"1": 0.608, "2": 0.668, "3": 0.704, "4": 0.658, "5": 0.642, "6": 0.602}, "thermal_diffusivity_at_300_k_mm2_per_s": 0.297, "by_temperature_w_per_m_k": {"100 K": 0.343, "150 K": 0.459, "200 K": 0.542, "250 K": 0.603, "300 K": 0.647, "400 K": 0.703, "500 K": 0.735, "600 K": 0.755}, "notes_on_the_results": {"cautions": ["In cells 1 and 2, some interpolated modes away from Γ are imaginary, and are left out."]}}, "minimum_thermal_conductivity": {"method": "Cahill and Pohl's formula, for comparison, with the speeds of sound from Voigt's averages of VASP's r²SCAN+rVV10 elastic constants. For those a learned potential proposed how the ions follow a strain.", "known_error": "For about 75 oxides and nitrides, the value at 300 K was a median 1.0 times the measured one, and 0.7 to 1.6 for eight in ten. Such cells' Young's moduli average about a fifth under the measured ones, so the speeds are probably a tenth low.", "longitudinal_and_transverse_speeds_km_per_s": [3.71, 2.14], "at_300_k_w_per_m_k": 0.7, "at_high_temperature_w_per_m_k": 0.74}, "thermodynamics": {"method": "Our harmonic sums over the same r²SCAN+rVV10 modes of our DFT code, at constant volume.", "known_error": "They weren't checked against measurements. They leave out anharmonicity, expansion, the glass transition and the configurational entropy.", "heat_capacity_j_per_g_k": {"100 K": 0.197, "150 K": 0.284, "200 K": 0.349, "250 K": 0.398, "300 K": 0.435, "400 K": 0.481, "500 K": 0.508, "600 K": 0.525}, "vibrational_entropy_at_300_k_j_per_k_and_mole_of_atoms": 21.8, "zero_point_energy_mev_per_atom": 65.9}, "vibrations": {"method": "Our sums over the same harmonic r²SCAN+rVV10 modes and Allen–Feldman diffusivities of our DFT code, with the cells pooled. A participation ratio is 1 where all atoms share a mode's energy equally.", "known_error": "They weren't checked against measurements. In four cells of various glasses, VASP's wavenumbers agreed within about 5 cm⁻¹ (root mean square). So small a cell describes the lowest band poorly, and overstates a localised mode's participation ratio.", "columns": ["per cent of the modes", "their mean diffusivity in mm²/s", "per cent of the conductivity at 300 K", "their mean participation ratio at Γ", "per cent of the infrared intensity at Γ, by the Born charges of every cell"], "by_wavenumber_per_cm": {"0 to 50": [3.3, 0.636, 9.3, 0.23, 0.5], "50 to 100": [9.7, 0.386, 16.2, 0.27, 1.7], "100 to 150": [9.2, 0.307, 12.1, 0.35, 2.7], "150 to 200": [9.1, 0.295, 11.1, 0.42, 3.9], "200 to 250": [9.0, 0.29, 10.4, 0.42, 6.0], "250 to 300": [8.5, 0.285, 9.2, 0.41, 8.1], "300 to 350": [7.6, 0.277, 7.6, 0.37, 7.8], "350 to 400": [6.4, 0.237, 5.2, 0.31, 6.9], "400 to 450": [5.7, 0.223, 4.0, 0.27, 7.3], "450 to 500": [5.2, 0.188, 2.8, 0.24, 7.9], "500 to 550": [3.9, 0.198, 2.1, 0.19, 8.8], "550 to 600": [3.9, 0.23, 2.2, 0.19, 9.6], "600 to 650": [4.7, 0.24, 2.4, 0.22, 11.3], "650 to 700": [3.4, 0.229, 1.5, 0.22, 6.5], "700 to 750": [3.2, 0.303, 1.7, 0.21, 3.8], "750 to 800": [3.3, 0.268, 1.4, 0.2, 3.1], "800 to 850": [2.3, 0.215, 0.7, 0.13, 2.2], "850 to 900": [1.2, 0.153, 0.2, 0.09, 1.2], "900 to 950": [0.4, 0.066, 0.0, 0.04, 0.4], "950 to 1000": [0.1, 0.002, 0.0, 0.04, 0.0]}}, "dielectric_response": {"method": "Perturbation theory in r²SCAN+rVV10 by our DFT code, on a shifted 2×2×2 mesh, with the ions' part from the harmonic modes at Γ. One soft mode can dominate that part in a cell, so these are medians over every cell.", "known_error": "These weren't themselves checked against measurements. In 356 oxide cells both constants were a median 2% above those of a method in VASP, whose static constant erred by about 25% against measured oxides. That one was 1.6 to 1.8 times too high for five of nine films with much La or Zr, and only 0.4 to 0.6 of the four highest measured constants, those of Nb₂O₅, SrTa₂O₆, LaLuO₃ and a bismuth borate.", "electronic_dielectric_constant": 4.88, "static_dielectric_constant": 29.8, "mean_born_charges_e": {"O": -2.39, "Te": 4.52, "Ti": 5.27}}, "run_times": ["r²SCAN+rVV10 relaxation, perturbation theory with a field and Allen–Feldman sums in our DFT code, 6 runs (99 to 102 atoms): 625 to 821 s each on 16 vCPUs (AMD EPYC)."]}